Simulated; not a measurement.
{"formula": "Ti4NbCo3", "space_group": "Pmmm", "property": "orbital make-up of the electronic states", "method": {"name": "r²SCAN, with Löwdin's projections of the states", "program": "our DFT code", "known_error": "In our tests on 61 crystals, our DFT code and VASP agreed within 0.05 eV on a centre and 1 point on a share nine times in ten, but another choice of orbitals often changes a share by 10 to 60% of itself, and typically moves a centre by 0.1 eV, or by 0.3 for an early metal's d and 0.7 for a metal's p."}, "notes": ["Our DFT code projects the states on free atoms' orbitals, made orthogonal by Löwdin's method, and our own script averages over energy, so counts and shares are approximate.", "A shell's centre is the mean energy of the middle 80% of its filled states, over all its element's atoms, and its marks are the means around their 10% and 90% points. Its count includes its share of the bonds, so a formally empty shell has one too.", "Energies are from the Fermi level, and states are counted down to −12 eV, or −17 for Ti 3d and Nb 4d. A shell may have gaps between its marks, so its centre is a mean and needn't be a level. Weight in a distant band can pull a mark far out, and the centre too.", "Densities of states are of both spins, and are converged to about 5%, except beside narrow peaks and in dips. Those at the Fermi level are averaged over about 0.1 eV, so beside a steep edge they take in its tail.", "The rest of the states lies in shells that aren't named, such as most elements' outer s, or in no orbital, as between the atoms. Most metals' empty p shells aren't projected on, so their neighbours' counts and shares take in part of that weight.", "The remaining notes are on the crystal's structure and ground state.", "r²SCAN puts the magnetic metals Cr, Fe and Co too low in energy beside many of their compounds, so one that has been made can seem unstable, most of all where that element is among its competing phases.", "r²SCAN can give a metal moments that are too large, or that the real one lacks, and can choose the wrong order."], "structure": {"cell": {"a": 3.022, "b": 4.308, "c": 8.757}, "sites": [["Ti", "1a", 0, 0, 0], ["Ti", "1c", 0, 0, 0.5], ["Ti", "2r", 0, 0.5, 0.2643], ["Nb", "1f", 0.5, 0.5, 0], ["Co", "1h", 0.5, 0.5, 0.5], ["Co", "2s", 0.5, 0, 0.2615]], "relaxed_in": "r²SCAN", "starting_structure": "a calculated one from the Alexandria database"}, "values": {"filled_shells": {"Ti 3d": {"electrons_per_atom": 2.9, "centre_eV": -1.89, "lower_mark_eV": -3.7, "upper_mark_eV": -0.4}, "Nb 4d": {"electrons_per_atom": 4.7, "centre_eV": -1.67, "lower_mark_eV": -3.5, "upper_mark_eV": -0.3}, "Co 3d": {"electrons_per_atom": 7.8, "centre_eV": -2.35, "lower_mark_eV": -3.6, "upper_mark_eV": -1.1}}, "states_at_the_fermi_level_per_eV_per_atom": 0.76, "mean_states_per_eV_per_atom_in_ranges_from_the_fermi_level": {"−1.5 to 0 eV": 1.11, "−0.3 to 0 eV": 0.88, "0 to 0.3 eV": 0.68, "0 to 1.5 eV": 1.07}, "shares_at_the_fermi_level_percent": {"Ti 3d": 51, "Nb 4d": 17, "Co 3d": 14, "the rest": 18}, "states_at_the_fermi_level_per_eV_per_atom_of_its_element": {"Ti 3d": 0.77, "Nb 4d": 1.02, "Co 3d": 0.29}}, "ground_state": {"method": "r²SCAN", "program": "our DFT code", "energy_above_hull_meV_per_atom": 84, "magnetic_order": "ferromagnetic"}, "notes_on_the_results": {"notes": ["Within 1.5 eV of the Fermi level the density of states, per eV and atom and averaged over about 0.1 eV, is highest (1.93) at +1.30 eV. Within 1.5 eV of the Fermi level it is lowest (0.62) at +0.35 eV."]}, "run_times": {"this_property": ["Our DFT code, r²SCAN single point with density of states (8 atoms, 384 k-points, 2,640-point k-mesh for the density of states, spin-polarised): 44 s on 16 vCPUs (AMD EPYC)."]}}